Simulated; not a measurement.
{"formula": "Lu2SiO5", "space_group": "C2/c", "property": "quasiparticle band gap", "method": {"name": "G₀W₀ from r²SCAN with the DFT code's correction for the incomplete basis and the self-energy's off-diagonal terms, without phonons or spin–orbit coupling, but for the values that name the coupling", "program": "The DFT code, with the basis correction and the off-diagonal terms from", "known_error": "In our tests on 3 compounds of Lu, G₀W₀ from r²SCAN with the basis correction and the self-energy's diagonal alone was 0.5 eV (8%) wider than the one measured band gap, of 5.79 eV. It lay from 0 to 0.12 eV below the 2 measured optical gaps, which excitons can lower, and differed from them by 4% in the median. Spin–orbit coupling was included in 2 of those tests. This record also has the off-diagonal terms, which usually narrow the gaps of Lu's oxides. With them and with spin–orbit coupling, in one compound of Lu, G₀W₀ from r²SCAN was 0.1 eV (1%) wider than the one measured band gap, of 5.79 eV."}, "notes": ["For the gap with spin–orbit coupling, each band edge is moved as the coupling moves it in r²SCAN.", "r²SCAN puts lutetium's filled 4f level too high, so the change that the coupling makes there may be far too large.", "Excitons absorb light below this gap: by some tens of meV in a covalent semiconductor, by up to several tenths of an eV in an oxide, and by 1 to 4 eV where molecular ions or separate groups, such as NO₂⁻ or VO₄³⁻, hold them."], "caution": "Some of these results are doubtful; see the notes after them.", "values": {"band_gap_eV": 7.14, "gap_type": "direct, or nearly so", "valence_top_at": "Γ", "conduction_bottom_at": "Γ", "least_direct_gap_eV": 7.14, "numerical_error_eV": 0.25, "quasiparticle_weight_at_valence_top": 0.79, "quasiparticle_weight_at_conduction_bottom": 0.86, "gap_between_the_same_states_in_r²SCAN_eV": 5.03, "gap_between_the_same_states_with_bare_exchange_eV": 15.9, "band_gap_with_spin_orbit_eV": 7.02, "least_direct_gap_with_spin_orbit_eV": 7.02}, "measured": ["Measured: optical gap 6.6 eV (8 K)."], "structure": {"cell": {"a": 14.257, "b": 6.641, "c": 10.224, "beta": 122.17}, "sites": [["Lu", "8f", 0.0371, 0.2438, 0.4674], ["Lu", "8f", 0.1408, 0.1225, 0.8371], ["Si", "8f", 0.1823, 0.4077, 0.3067], ["O", "8f", 0.0178, 0.0969, 0.8977], ["O", "8f", 0.0888, 0.4919, 0.1368], ["O", "8f", 0.1203, 0.2108, 0.3249], ["O", "8f", 0.2018, 0.15, 0.6769], ["O", "8f", 0.202, 0.4282, 0.9367]], "relaxed_in": "r²SCAN", "starting_structure": "a measured one from the Crystallography Open Database"}, "ground_state": {"method": "r²SCAN", "program": "dft", "energy_above_hull_meV_per_atom": 0, "band_gap_eV": 5.03, "magnetic_order": "none"}, "notes_on_the_results": {"notes": ["Other k-points, in another valley or along a flat band, lie so near an edge in energy that whether the gap is direct is too close to tell.", "On 18 k-points, with the screening and the empty bands cut off at 100 eV, G₀W₀'s gap is an unconverged 6.89 eV between the two states that form the edges with the basis correction, but before the bands mix. Extrapolating the mesh, from 9 and 18 points, changes that by 0.00 eV. The DFT code's own correction for the incomplete basis, taken from two further runs on that finer mesh, one without it and one with it and with the program's own choice of bands and screening cutoff, changes it by +0.59 eV. The self-energy's off-diagonal terms, which let the bands mix, are from one more run on that mesh, and change the gap by −0.33 eV. The numerical error is about ±0.25 eV, mostly from the basis. The basis's share of that error isn't measured for this crystal, but is taken as 40% of the correction, and at least 0.25 eV. That of the mixing isn't estimated, and is left out.", "Where r²SCAN mixes Lu's filled 4f levels into the valence top, the off-diagonal terms can undo part of that and raise the top, though no second code has checked by how much.", "The weights Z, the gaps between the same states and any remark on the bands' order are for the states before they mix.", "The compact f levels of Lu converge very slowly with the basis in GW, so where they form a band edge, the gap rests on the DFT code's correction for that basis, and may be off by a few tenths of an eV. Its accuracy isn't established for Lu, where the error may be larger.", "The quasiparticle equation is linearised, but for the off-diagonal terms' effect, which is the difference between its roots with and without them. The weights Z are from the runs without the basis correction.", "The DFT code gives the quasiparticle levels and their correction for the basis, and our own scripts extrapolate them in k-points and interpolate them onto a denser mesh of k-points.", "The remaining notes are on the crystal's structure and ground state.", "An estimate puts this formula's other structure higher. It rests on a stored DFT result in the DFT code's r²SCAN."]}, "run_times": {"this_property": ["G₀W₀@r²SCAN quasiparticle energies with their ground state (32 atoms, 9 k-points, 1,098 bands, 100 eV screening cutoff): 11 min on 16 vCPUs (AMD EPYC).", "G₀W₀@r²SCAN quasiparticle energies with their ground state (32 atoms, 18 k-points, 1,098 bands, 100 eV screening cutoff): 20 min on 60 vCPUs (AMD EPYC).", "r²SCAN single point with band energies (32 atoms, 30 k-points, bands at 8 k-points): 27 s on 4 vCPUs (Intel Xeon 6975P-C).", "G₀W₀@r²SCAN quasiparticle energies without the basis correction, with their ground state (32 atoms, 18 k-points, 1,098 bands, 100 eV screening cutoff): 7.0 min on 4 vCPUs (Intel Xeon).", "G₀W₀@r²SCAN quasiparticle energies with the basis correction, with their ground state (32 atoms, 18 k-points, 793 bands, 101 eV screening cutoff): 7.4 min on 4 vCPUs (Intel Xeon).", "G₀W₀@r²SCAN quasiparticle energies with the basis correction and off-diagonal terms, with their ground state (32 atoms, 18 k-points, 793 bands, 101 eV screening cutoff): 13 min on 4 vCPUs (Intel Xeon).", "r²SCAN+SOC single point with band energies (32 atoms, 30 k-points, with a search for the band edges): 52 s on one H100 GPU.", "Together these used 25 vCPU-hours and 52 s of an H100."]}}